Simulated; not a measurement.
{"formula": "Cu3Se2Cl", "space_group": "Cc", "property": "electric field gradients and quadrupole couplings", "method": {"name": "r²SCAN", "program": "dft", "known_error": "In our tests on 74 crystals, 83 quadrupole couplings of various elements lay typically 10% from the measured ones, and within 25% four times in five, though small ones can be far off."}, "notes": ["The gradients are for atoms at rest. Vzz is the tensor's principal value of largest size. A coupling is the size of eQVzz/h, for the isotope's tabulated quadrupole moment Q (Stone, IAEA, INDC(NDS)-0833, 2021). A site's number counts its element's sites in the structure's order.", "The remaining notes are on the crystal's structure and ground state.", "r²SCAN binds monovalent Cu in halides too weakly against divalent Cu and the metal, by 0.3 to 0.5 eV for each Cu atom in our tests against measurement. So it makes the real CuCl, CuBr and CuI unstable, and halides with less Cu too stable."], "caution": "Some of these results are doubtful; see the notes after them.", "structure": {"cell": {"a": 6.715, "b": 11.581, "c": 6.615, "beta": 109.75}, "sites": [["Cu", "4a", 0, 0.0867, 0], ["Cu", "4a", 0.0078, 0.2557, 0.5025], ["Cu", "4a", 0.022, 0.411, 0.0082], ["Se", "4a", 0.1341, 0.421, 0.3813], ["Se", "4a", 0.1363, 0.2469, 0.8776], ["Cl", "4a", 0.1383, 0.0828, 0.3814]], "relaxed_in": "r²SCAN", "starting_structure": "a calculated one from the Alexandria database"}, "values": {"sites": {"Cu1": {"Vzz_1e21_V_per_m2": 1.24, "asymmetry": 0.42, "Vzz_axis": "at 88° to its shortest bond (to Se)", "isotope": "63Cu", "quadrupole_coupling_size_MHz": 6.59, "highest_NQR_line_MHz": 3.39}, "Cu2": {"Vzz_1e21_V_per_m2": -2.0, "asymmetry": 0.13, "Vzz_axis": "at 54° to its shortest bond (to Se)", "isotope": "63Cu", "quadrupole_coupling_size_MHz": 10.6, "highest_NQR_line_MHz": 5.32}, "Cu3": {"Vzz_1e21_V_per_m2": -2.0, "asymmetry": 0.53, "Vzz_axis": "at 44° to its shortest bond (to Se)", "isotope": "63Cu", "quadrupole_coupling_size_MHz": 10.6, "highest_NQR_line_MHz": 5.56}, "Se1": {"Vzz_1e21_V_per_m2": -9.18, "asymmetry": 0.41}, "Se2": {"Vzz_1e21_V_per_m2": 6.5, "asymmetry": 0.53}, "Cl": {"Vzz_1e21_V_per_m2": 0.64, "asymmetry": 0.88, "isotope": "35Cl", "quadrupole_coupling_size_MHz": 1.27, "highest_NQR_line_MHz": 0.713}}}, "ground_state": {"method": "r²SCAN", "program": "dft", "energy_above_hull_meV_per_atom": 23, "magnetic_order": "none"}, "notes_on_the_results": {"notes": ["By Löwdin's projections, Cu1's d orbitals hold 9.72 electrons, and dxy + dx²−y² − (dxz + dyz)/2 − dz² is +0.03, with z along the axis of Vzz; Cu2's d orbitals hold 9.67 electrons, and dxy + dx²−y² − (dxz + dyz)/2 − dz² is −0.10, with z along the axis of Vzz; Cu3's d orbitals hold 9.66 electrons, and dxy + dx²−y² − (dxz + dyz)/2 − dz² is −0.08, with z along the axis of Vzz. These counts move charge from anions to cations, so they compare only between sites with like neighbours, and to about 0.03 electron. A positive imbalance makes Vzz more positive, but uneven p orbitals, which aren't counted, often outweigh it.", "At Se1, Se2 and Cl, a coarser mesh of k-points may change the gradient by up to a quarter, or by 0.04 × 10²¹ V/m² where it is small.", "Where the asymmetry is near 1, Vzz's sign and axis say little."]}, "run_times": {"this_property": ["r²SCAN single point with electric field gradients, 2 runs (12 atoms): 27 s (448 k-points) and 57 s (900 k-points) on 16 vCPUs (Intel Xeon).", "r²SCAN single point (12 atoms, 448 k-points): 62 s on 16 vCPUs (Intel Xeon).", "Together these used 39 vCPU-minutes."]}}